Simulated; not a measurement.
{"formula": "Zr6PdGa", "space_group": "Pm-3", "property": "Bader charges", "method": {"name": "r²SCAN, with Bader's analysis of the density", "program": "our DFT code", "known_error": "In our tests on over 100 crystals, our DFT code's and VASP's mean charges of an element differed by 0.01 e in the median, and by about 0.3 e at most, in perchlorates, where our DFT code's match a calculation with all the electrons."}, "notes": ["A Bader charge is not an oxidation state: in a salt it's usually smaller, and in an alloy it also counts how the atoms share the space.", "Our own script averages the atoms' charges, and gives any maximum of the density on a bond between two like atoms of a non-metal or metalloid to those atoms.", "Electrons between the atoms, as in an electride, count as an atom's unless the density has a maximum there."], "caution": "The crystal's structure or ground state is in some doubt; see the notes after the results.", "values": {"mean_charges_e": {"Zr": 0.62, "Pd": -2.12, "Ga": -1.63}, "mean_basin_volumes_Å3": {"Zr": 18.7, "Pd": 27.1, "Ga": 25.1}}, "structure": {"cell": {"a": 5.477}, "sites": [["Zr", "6f", 0.2479, 0, 0.5], ["Pd", "1a", 0, 0, 0], ["Ga", "1b", 0.5, 0.5, 0.5]], "relaxed_in": "r²SCAN", "starting_structure": "a calculated one from the Alexandria database"}, "ground_state": {"method": "r²SCAN", "program": "our DFT code", "energy_above_hull_meV_per_atom": 60, "magnetic_order": "ferromagnetic", "kind_of_order_is_decided_in_this_method": false}, "notes_on_the_results": {"notes": ["The remaining notes are on the crystal's structure and ground state.", "DFT often gives a metal weak moments that the real one lacks, so this one's may not be real."]}, "run_times": {"this_property": ["Our DFT code, r²SCAN single point with Bader charges (8 atoms, 9×9×9 k-mesh, spin-polarised): 64 s on 4 vCPUs (AMD EPYC)."]}}